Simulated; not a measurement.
{"formula": "Sc12Ni6Bi", "space_group": "Im-3", "property": "relaxed structure and formation energy", "method": {"name": "r²SCAN", "program": "dft", "known_error": "On alloys and other crystals with few anions or none in our tests, it missed measured formation enthalpies by 0.05 eV per atom and volumes by 1.5% on average. Its competing phases and elements may have used any of our builds. Put on one zero, their energies agreed within 0.13 meV per atom in nine of ten, but about one magnetic run in fifty ended in another state."}, "notes": ["A learned potential took the relaxation's first steps, and DFT finished it. No distortion of lower symmetry was looked for, except any that an order of spins or orbitals brings, so the crystal may be unstable against one.", "The values with spin–orbit coupling rest on a further run, with no atom moved. All the others leave it out.", "The hull is built from a list of measured and predicted phases of these elements, in the same method. Most of those were relaxed by a learned potential and then loosely by DFT, which in a few left the potential's cell as it was.", "In our tests the cohesive energies of 22 transition metals missed by 0.4 eV per atom on average, and a compound carries its elements' errors in proportion.", "Without spin–orbit coupling, which lowers free atoms of Tl, Pb, Bi and Po, the cohesive energy is too high.", "The states at the Fermi level are averaged over about 0.1 eV.", "The formation energy is relative to hcp Sc (ferromagnetic in r²SCAN, unlike the real metal; the moments lower that metal by about 40 meV per Sc atom), ferromagnetic fcc Ni and rhombohedral Bi.", "Our list of phases has no other structure of this formula, so none was compared."], "structure": {"cell": {"a": 9.055}, "sites": [["Sc", "24g", 0, 0.1896, 0.303], ["Ni", "12e", 0.131, 0, 0.5], ["Bi", "2a", 0, 0, 0]], "relaxed_in": "r²SCAN", "before_relaxation": {"source": "a calculated one from the Alexandria database", "space_group": "Im-3", "cell": {"a": 9.094}, "sites": [["Sc", "24g", 0, 0.1901, 0.3014], ["Ni", "12e", 0.1308, 0, 0.5], ["Bi", "2a", 0, 0, 0]]}}, "values": {"formation_energy_eV_per_atom": -0.415, "energy_above_hull_meV_per_atom": 8, "cohesive_energy_eV_per_atom": 4.55, "band_gap_eV": 0.0, "states_at_fermi_level_per_eV_per_atom": 1.05, "unenhanced_sommerfeld_coefficient_mJ_per_K2_per_mol_of_atoms": 2.47, "density_g_per_cm3": 4.92, "volume_Å3_per_atom": 19.54, "magnetic_order": "none", "formation_energy_with_spin_orbit_eV_per_atom": -0.409, "band_gap_with_spin_orbit_eV": 0.0, "states_at_fermi_level_with_spin_orbit_per_eV_per_atom": 1.05, "dimensions_of_bonding": 3, "is_polar": false, "nearest_neighbours_Å": {"Ni–Ni": 2.37, "Sc–Ni": 2.41, "Sc–Bi": 3.24}, "neighbours": {"Sc": "4 Ni (1 at 2.41, 2 at 2.75 and 1 at 3.21 Å), 1 Bi at 3.24 Å and 9 Sc (4 at 3.33, 4 at 3.40 and 1 at 3.43 Å)", "Ni": "1 Ni at 2.37 Å and 8 Sc (2 at 2.41, 4 at 2.75 and 2 at 3.21 Å)", "Bi": "12 Sc at 3.24 Å [icosahedron]"}, "lowest_mixture_of_other_formulas": [{"formula": "Sc12Ni5Bi", "space_group": "Immm", "share_of_atoms": 0.758, "formation_energy_eV_per_atom": -0.401, "structure_is_from": "Alexandria"}, {"formula": "ScNi", "space_group": "Pm-3m", "share_of_atoms": 0.21, "formation_energy_eV_per_atom": -0.466, "structure_is_from": "the Materials Project"}, {"formula": "Sc2Bi", "space_group": "P4/nmm", "share_of_atoms": 0.032, "formation_energy_eV_per_atom": -0.66, "structure_is_by_analogy": true}], "energy_above_that_mixture_meV_per_atom": 8}, "notes_on_the_results": {"notes": ["The relaxed crystal is itself among the listed phases, one from Alexandria.", "No lower state came from starting with parallel or opposed spins."]}, "run_times": {"relaxation_and_ground_state": ["The learned potential PET-OMat, first guess at the structure, which DFT may not use (19 atoms): 9 s on 4 vCPUs (AMD EPYC).", "r²SCAN single point, 16 runs: from 12 s (19 atoms, 5×5×5 k-mesh, light settings) to 2.8 min (19 atoms, 5×5×5 k-mesh, spin-polarised, light settings) on 4 vCPUs, summing to 14 min.", "r²SCAN single point, 2 runs (spin-polarised, light settings): 31 s (38 atoms, 54 k-points) and 34 s (19 atoms, 5×5×5 k-mesh) on 16 vCPUs (AMD EPYC).", "r²SCAN relaxation (19 atoms, 5×5×5 k-mesh, 5 steps): 62 s on 4 vCPUs (Intel Xeon Platinum 8259CL).", "r²SCAN single point with band energies (19 atoms, 5×5×5 k-mesh, bands at 43 k-points): 24 s on 4 vCPUs (Intel Xeon 6975P-C).", "r²SCAN single point with density of states (19 atoms, 4×4×4 k-mesh, 8×8×8 k-mesh for the density of states): 28 s on 4 vCPUs (AMD EPYC).", "r²SCAN+SOC single point with density of states (19 atoms, 4×4×4 k-mesh, 8×8×8 k-mesh for the density of states): 48 s on 16 vCPUs (AMD EPYC).", "Together these used 93 vCPU-minutes."]}}